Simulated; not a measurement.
{"series": "Wet etching by H₂O₂, as an oxidant, with no further water molecules: Si(SiH₃)–SiH₃, with H or OH on the centre", "what_changes": "the number of OH groups on the centre", "about": "These values are gathered from the members' own records, and the series may have further members that aren't given here. A pair of members is compared in the methods that have both. The methods disagree on it if two put it in opposite orders, each by more than any stated margin, and it's otherwise too close to tell if one is within that margin. Signs are counted likewise. A percentage is null where the mean size is within the margin. Agreement between methods doesn't show that they're right.", "quantities": [{"quantity": "the free-energy barrier at 25 °C, in kJ/mol, as the largest rise from the separate reactants, their complex or an intermediate", "methods_and_checks": ["Each cluster is a free molecule, whose name gives the bond that breaks after a dash, or as atoms 1 and 2 of its SMILES, and one step's rate isn't a film's etch rate. The functionals' values are def2-TZVPD single points by PySCF 2.15.1, in SMD water unless another continuum is named, on B3LYP-D4's structures, which a learned potential proposed, and with B3LYP-D4's vibrations. Any CCSD(T) is Psi4 1.11's DLPNO, with MP2's correction to the basis limit and ωB97M-V's solvation. The separate reactants are the cluster alone, and the etchant with its waters, each at 1 mol/L but for water, which is pure. Every method's barrier is along the path whose top is the lowest found by ωB97M-V, though it may start from a minimum beside that path, and every method's highest free energy is on that same path, which needn't be the lowest by the other methods. These calculations missed their check against measurements. ωB97M-V's barriers are 13 kJ/mol (17%) off on average for molecules in water, and order 49 of 53 clearly different pairs rightly, but its differences are about as far off as the measured ones are large. Against films' etch rates it's 27 kJ/mol (30%) off for Si, Ge and their compounds, and 44 (54%) too low for metals' oxides. It orders only 24 of 35 clear pairs of films rightly, and wrongly makes nitride faster than silica in dilute HF, and Ge slower than Si in H₂O₂.", "In our oxidations by peroxides, ωB97M-V is on average 14 kJ/mol (about 12% of the barrier) above CCSD(T) at 100 highest saddles whose O–O is over 1.7 Å, by up to 49, but on average level with it at 292 shorter ones. So a barrier with a long O–O is probably too high, and its choice between two mechanisms with unlike O–O lengths is unreliable.", "The products' complex is the lowest oxidised form that was found, which may lie further steps beyond the last saddle."], "members": [{"member": "SiH₂(SiH₃)–SiH₃", "note": "Oxidation in one step. Its record lists a doubt.", "ωB97M-V": 158.2, "LC-ωPBE-D3(BJ)": 172.1, "ωB97M-V in C-PCM": 169.2}, {"member": "Si(SiH₃)(OH)₂–SiH₃", "note": "Oxidation in one step.", "ωB97M-V": 135.0, "PBE0-D3(BJ)": 113.9, "r²SCAN-D4": 69.9, "LC-ωPBE-D3(BJ)": 162.7, "CCSD(T)": 114.0, "ωB97M-V in C-PCM": 136.3}]}, {"quantity": "the path's highest free energy above the separate reactants at 25 °C, in kJ/mol", "methods_and_checks": ["Each cluster is a free molecule, whose name gives the bond that breaks after a dash, or as atoms 1 and 2 of its SMILES, and one step's rate isn't a film's etch rate. The functionals' values are def2-TZVPD single points by PySCF 2.15.1, in SMD water unless another continuum is named, on B3LYP-D4's structures, which a learned potential proposed, and with B3LYP-D4's vibrations. Any CCSD(T) is Psi4 1.11's DLPNO, with MP2's correction to the basis limit and ωB97M-V's solvation. The separate reactants are the cluster alone, and the etchant with its waters, each at 1 mol/L but for water, which is pure. Every method's barrier is along the path whose top is the lowest found by ωB97M-V, though it may start from a minimum beside that path, and every method's highest free energy is on that same path, which needn't be the lowest by the other methods. These calculations missed their check against measurements. ωB97M-V's barriers are 13 kJ/mol (17%) off on average for molecules in water, and order 49 of 53 clearly different pairs rightly, but its differences are about as far off as the measured ones are large. Against films' etch rates it's 27 kJ/mol (30%) off for Si, Ge and their compounds, and 44 (54%) too low for metals' oxides. It orders only 24 of 35 clear pairs of films rightly, and wrongly makes nitride faster than silica in dilute HF, and Ge slower than Si in H₂O₂.", "In our oxidations by peroxides, ωB97M-V is on average 14 kJ/mol (about 12% of the barrier) above CCSD(T) at 100 highest saddles whose O–O is over 1.7 Å, by up to 49, but on average level with it at 292 shorter ones. So a barrier with a long O–O is probably too high, and its choice between two mechanisms with unlike O–O lengths is unreliable.", "The products' complex is the lowest oxidised form that was found, which may lie further steps beyond the last saddle."], "members": [{"member": "SiH₂(SiH₃)–SiH₃", "ωB97M-V": 158.2, "LC-ωPBE-D3(BJ)": 172.1, "ωB97M-V in C-PCM": 169.2}, {"member": "Si(SiH₃)(OH)₂–SiH₃", "ωB97M-V": 135.0, "PBE0-D3(BJ)": 113.9, "r²SCAN-D4": 69.9, "LC-ωPBE-D3(BJ)": 162.7, "CCSD(T)": 114.0, "ωB97M-V in C-PCM": 136.3}]}, {"quantity": "the free energy of the whole reaction with the neutral reagent, between separate molecules with no explicit water at 25 °C, in kJ/mol", "methods_and_checks": ["Each cluster is a free molecule, whose name gives the bond that breaks after a dash, or as atoms 1 and 2 of its SMILES, and one step's rate isn't a film's etch rate. The functionals' values are def2-TZVPD single points by PySCF 2.15.1, in SMD water unless another continuum is named, on B3LYP-D4's structures, which a learned potential proposed, and with B3LYP-D4's vibrations. Any CCSD(T) is Psi4 1.11's DLPNO, with MP2's correction to the basis limit and ωB97M-V's solvation. The separate reactants are the cluster alone, and the etchant with its waters, each at 1 mol/L but for water, which is pure.", "Against eight measured equilibria, ωB97M-V's net reactions are 28 kJ/mol (109%) too favourable for the four in which HF replaces a borate's OH, and 6 (47%) off on average for the rest."], "members": [{"member": "SiH₂(SiH₃)–SiH₃", "ωB97M-V": -490.0, "PBE0-D3(BJ)": -463.2, "r²SCAN-D4": -476.5, "LC-ωPBE-D3(BJ)": -479.0, "CCSD(T)": -498.5, "ωB97M-V in C-PCM": -492.0}, {"member": "Si(SiH₃)(OH)₂–SiH₃", "ωB97M-V": -546.1, "PBE0-D3(BJ)": -519.1, "r²SCAN-D4": -534.9, "LC-ωPBE-D3(BJ)": -534.3, "CCSD(T)": -556.0, "ωB97M-V in C-PCM": -548.6}], "agreement": {"margin": 4.0, "all methods": {"on_each_member's_sign": {"agree": 2, "disagree": 0}, "on_each_pair's_order": {"agree": 1, "disagree": 0}}, "PBE0-D3(BJ) against ωB97M-V": {"on_each_member's_sign": {"agree": 2, "disagree": 0}, "on_each_pair's_order": {"agree": 1, "disagree": 0}, "mean_difference": 26.9, "mean_absolute_difference_as_percent_of_the_mean_size": 5.2, "mean_absolute_difference_in_changes_between_members_as_percent_of_their_mean_size": 0.4}, "r²SCAN-D4 against ωB97M-V": {"on_each_member's_sign": {"agree": 2, "disagree": 0}, "on_each_pair's_order": {"agree": 1, "disagree": 0}, "mean_difference": 12.4, "mean_absolute_difference_as_percent_of_the_mean_size": 2.4, "mean_absolute_difference_in_changes_between_members_as_percent_of_their_mean_size": 4.1}, "LC-ωPBE-D3(BJ) against ωB97M-V": {"on_each_member's_sign": {"agree": 2, "disagree": 0}, "on_each_pair's_order": {"agree": 1, "disagree": 0}, "mean_difference": 11.4, "mean_absolute_difference_as_percent_of_the_mean_size": 2.2, "mean_absolute_difference_in_changes_between_members_as_percent_of_their_mean_size": 1.4}, "CCSD(T) against ωB97M-V": {"on_each_member's_sign": {"agree": 2, "disagree": 0}, "on_each_pair's_order": {"agree": 1, "disagree": 0}, "mean_difference": -9.2, "mean_absolute_difference_as_percent_of_the_mean_size": 1.8, "mean_absolute_difference_in_changes_between_members_as_percent_of_their_mean_size": 2.5}, "ωB97M-V in C-PCM against ωB97M-V": {"on_each_member's_sign": {"agree": 2, "disagree": 0}, "on_each_pair's_order": {"agree": 1, "disagree": 0}, "mean_difference": -2.25, "mean_absolute_difference_as_percent_of_the_mean_size": 0.4, "mean_absolute_difference_in_changes_between_members_as_percent_of_their_mean_size": 0.9}}}]}